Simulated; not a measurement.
{"formula": "Zr4NiZn3", "space_group": "P4/mmm", "property": "relaxed structure and formation energy", "method": {"name": "r²SCAN", "program": "dft", "known_error": "On magnetic metals in our tests, it missed measured formation enthalpies by 0.08 eV per atom and volumes by 2% on average. Its competing phases and elements may have used any of our builds. Put on one zero, their energies agreed within 0.13 meV per atom in nine of ten, but about one magnetic run in fifty ended in another state."}, "notes": ["A learned potential took the relaxation's first steps, and DFT finished it. No distortion of lower symmetry was looked for, except any that an order of spins or orbitals brings, so the crystal may be unstable against one.", "The hull is built from a list of measured and predicted phases of these elements, in the same method. Most of those were relaxed by a learned potential and then loosely by DFT, which in a few left the potential's cell as it was.", "In our tests the cohesive energies of 22 transition metals missed by 0.4 eV per atom on average, and a compound carries its elements' errors in proportion.", "The states at the Fermi level are averaged over about 0.1 eV.", "A label such as Zr1 counts that element's sites, in the structure's order.", "The formation energy is relative to ω-Zr (lower in r²SCAN than its usual form), ferromagnetic fcc Ni and hcp Zn.", "Our list of phases has no other structure of this formula, so none was compared.", "r²SCAN can give a metal moments that are too large, or that the real one lacks, and can choose the wrong order."], "values": {"formation_energy_eV_per_atom": -0.306, "energy_above_hull_meV_per_atom": 50, "cohesive_energy_eV_per_atom": 4.28, "band_gap_eV": 0.0, "states_at_fermi_level_per_eV_per_atom": 0.48, "unenhanced_sommerfeld_coefficient_mJ_per_K2_per_mol_of_atoms": 1.13, "density_g_per_cm3": 7.2, "volume_Å3_per_atom": 17.88, "magnetic_order": "antiferromagnetic", "kind_of_order_is_decided_in_this_method": true, "net_moment_μB_per_formula_unit": 0.0, "dimensions_of_bonding": 3, "is_polar": false, "nearest_neighbours_Å": {"Zr–Ni": 2.79, "Zr–Zn": 2.87}, "neighbours": {"Zr1": "4 Ni at 2.79 Å, 4 Zn at 2.88 Å and 6 Zr (1 at 3.10, 4 at 3.29 and 1 at 3.38 Å)", "Zr2": "8 Zn at 2.87 Å and 6 Zr (4 at 3.29 and 2 at 3.38 Å)", "Ni": "8 Zr at 2.79 Å, 2 Zn at 3.24 Å and 4 Ni at 3.29 Å", "Zn1": "8 Zr at 2.87 Å and 6 Zn (4 at 3.29 and 2 at 3.37 Å)", "Zn2": "8 Zr (4 at 2.87 and 4 at 2.88 Å), 1 Ni at 3.24 Å and 5 Zn (4 at 3.29 and 1 at 3.37 Å)"}, "lowest_mixture_of_other_formulas": [{"formula": "ZrZn", "space_group": "Pm-3m", "share_of_atoms": 0.75, "formation_energy_eV_per_atom": -0.322, "structure_is_from": "the Materials Project"}, {"formula": "ZrNi", "space_group": "Cmcm", "share_of_atoms": 0.25, "formation_energy_eV_per_atom": -0.456, "structure_is_from": "the Materials Project"}], "energy_above_that_mixture_meV_per_atom": 50}, "structure": {"cell": {"a": 3.287, "c": 13.235}, "sites": [["Zr", "2g", 0, 0, 0.1172], ["Zr", "2g", 0, 0, 0.3724], ["Ni", "1c", 0.5, 0.5, 0], ["Zn", "1d", 0.5, 0.5, 0.5], ["Zn", "2h", 0.5, 0.5, 0.2451]], "relaxed_in": "r²SCAN", "before_relaxation": {"source": "a calculated one from the Alexandria database", "space_group": "P4/mmm", "cell": {"a": 3.296, "c": 13.376}, "sites": [["Zr", "2g", 0, 0, 0.1168], ["Zr", "2g", 0, 0, 0.372], ["Ni", "1c", 0.5, 0.5, 0], ["Zn", "1d", 0.5, 0.5, 0.5], ["Zn", "2h", 0.5, 0.5, 0.2449]]}}, "run_times": {"relaxation_and_ground_state": ["The learned potential PET-OMat, first guess at the structure, which DFT may not use (8 atoms): 12 s on 4 vCPUs (AMD EPYC).", "r²SCAN single point, 10 runs: from 9 s (8 atoms, 288 k-points, light settings) to 56 s (8 atoms, 676 k-points, spin-polarised) on 4 vCPUs, summing to 5.0 min.", "r²SCAN single point, 7 runs (16 atoms, spin-polarised): from 14 s to 30 s (both of those: 144 k-points, light settings) on 16 vCPUs (AMD EPYC), summing to 2.6 min.", "r²SCAN relaxation, 2 runs (spin-polarised, 4 steps): 12 s (8 atoms, 256 k-points) and 23 s (16 atoms, 338 k-points) on 16 vCPUs (AMD EPYC).", "r²SCAN single point with band energies (16 atoms, 338 k-points, bands at 100 k-points, spin-polarised): 33 s on 16 vCPUs (AMD EPYC).", "Together these used 80 vCPU-minutes."]}}